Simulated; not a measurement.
{"formula": "TaAl3", "space_group": "I4/mmm", "property": "electron–phonon coupling and superconductivity", "method": {"name": "Harmonic phonons and their coupling to the electrons by linear response in r²SCAN, without spin–orbit coupling, and then the isotropic Eliashberg equations, with an assumed μ* of 0.13, the conventional value (arXiv:cond-mat/9604124), which we take at the phonons' root mean square energy", "program": "dft", "known_error": "In our tests on 39 superconductors it gave 0.3 to 5.5 times the measured transition temperature, and typically 1.3 times, on 20 its λ was typically 1.5 times the value inferred from experiment, and a few metals that hardly superconduct, or don't, got transitions of up to 12 K."}, "notes": ["The mesh of phonons stands for a supercell 12 Å wide. The electrons' smearing of 0.4 eV, with which the phonons were calculated, can hide a weak charge-density wave. For the sums over the Fermi surface, the phonons and their coupling were interpolated onto a much denser mesh.", "A transition temperature of zero means that none was found down to 0.1 K."], "caution": "Some of these results are doubtful; see the notes after them.", "structure": {"cell": {"a": 3.836, "c": 8.505}, "sites": [["Ta", "2a", 0, 0, 0], ["Al", "2b", 0, 0, 0.5], ["Al", "4d", 0, 0.5, 0.25]], "relaxed_in": "r²SCAN", "starting_structure": "a measured one from the Crystallography Open Database"}, "values": {"electron_phonon_coupling_lambda": 0.13, "lambda_by_the_element_that_moves": {"Ta": 0.02, "Al": 0.1}, "three_lowest_branches_share_of_lambda_percent": 17, "most_strongly_coupled_share_of_the_zone_that_gives_half_of_lambda_percent": 5, "superconducting_temperature_K": 0.0, "superconducting_temperature_at_other_mu_star_K": {"0.10": 0, "0.16": 0}, "superconducting_temperature_anisotropic_K": 0.0, "sommerfeld_coefficient_with_phonon_enhancement_mJ_per_K2_per_mol_of_formula_units": 2.4, "states_of_both_spins_at_fermi_level_per_eV_per_atom": 0.23, "plasma_energy_eV": 1.9, "root_mean_square_fermi_speed_1e6_m_per_s": 0.31, "coupling_weighted_logarithmic_mean_phonon_energy_meV": 29, "coupling_weighted_root_mean_square_phonon_energy_meV": 34, "lambda_times_mean_square_phonon_energy_meV2": 150, "phonon_energy_below_which_half_of_lambda_lies_meV": 36, "highest_phonon_energy_meV": 50}, "ground_state": {"method": "r²SCAN", "program": "dft", "energy_above_hull_meV_per_atom": 0, "magnetic_order": "none"}, "notes_on_the_results": {"notes": ["The density of states is averaged over much less than 0.1 eV, and a mean over that range differs from it.", "With an eighth of the points on the mesh for the Fermi surface, λ comes out 2% higher. The full mesh's density of states is within 3% of the converged one. The phonons' own mesh wasn't refined. The phonons were calculated directly at none of the wavevectors that would double the primitive cell, so an instability there could be missed.", "The Fermi level lies on a narrow peak, where the density of states is 43% above its mean over about 0.2 eV either way. The smeared phonons don't feel that peak, and scattering would wash it out, so λ may be too high. Spin–orbit coupling is left out, which may matter with Ta."]}, "run_times": {"this_property": ["r²SCAN single point (4 atoms, 147 k-points): 3 s on 4 vCPUs (Intel Xeon 6975P-C).", "r²SCAN relaxation, 2 runs (4 atoms): 6 s (600 k-points, 4 steps) and 8 s (3,456 k-points, 2 steps) on 4 vCPUs (Intel Xeon Platinum 8488C).", "r²SCAN DFPT electron–phonon coupling with its ground state, Boltzmann resistivity and Eliashberg equations (4 atoms, 9×9×9 k-mesh, 3×3×3 q-mesh, 26×26×26 fine k- and q-mesh): 12 min on 16 vCPUs (AMD EPYC).", "Together these used 3.3 vCPU-hours."]}}